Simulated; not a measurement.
{"formula": "ZrTi2Fe3", "space_group": "P4/mmm", "property": "magnetic ground state among collinear orders", "method": {"name": "r²SCAN", "program": "dft", "known_error": "On metals of V to Ni other than oxides and halides in our tests, it told rightly whether a magnet has a net moment or is an antiferromagnet in 82 of 96, made strong magnets' net moments 14% too large on average, and gave moments to 13 of 22 that have no magnetic order. Its competing phases and elements may have used any of our builds. Put on one zero, their energies agreed within 0.13 meV per atom in nine of ten, but about one magnetic run in fifty ended in another state."}, "notes": ["The moments are spins alone, and a site's is that within a sphere whose radius is about 0.4 of its atom's shortest bond.", "A label such as Fe1 counts that element's sites, in the structure's order.", "Moments that are too large can reverse the polarisation's sign, as they do in iron.", "r²SCAN puts the magnetic metals Cr, Fe and Co too low in energy beside many of their compounds, so one that has been made can seem unstable, most of all where that element is among its competing phases.", "In our tests r²SCAN made most magnetic metals' net moments too large, a few by over half. A weak moment can be several times too large, and even a large one may not be real."], "caution": "Some of these results are doubtful; see the notes after them.", "values": {"magnetic_order": "ferrimagnetic", "kind_of_order_is_decided_in_this_method": true, "net_moment_μB_per_formula_unit": 2.1, "magnetisation_T": 0.28, "site_moments_μB": {"Zr": -0.54, "Ti": -0.95, "Fe1": 2.16, "Fe2": 1.97}, "spin_polarisation_at_fermi_level_percent": -31, "list_of_orders": [{"order": "the ground state's order (spins opposed in all of the Fe2–Ti pairs at 2.60 Å, none of the Fe1–Fe2 pairs at 2.93 Å, none of the Fe1–Fe1 pairs at 3.07 Å and none of the Fe2–Fe2 pairs at 3.42 Å)", "energy_meV_per_magnetic_atom": 0}, {"order": "spins opposed in all of the Fe2–Ti pairs at 2.60 Å, none of the Fe1–Fe2 pairs at 2.93 Å, none of the Fe1–Fe1 pairs at 3.07 Å and all of the Fe2–Fe2 pairs at 3.42 Å", "energy_meV_per_magnetic_atom": 19.5}, {"order": "spins opposed in none of the Fe1–Fe2 pairs at 2.93 Å, half of the Fe1–Fe1 pairs at 3.07 Å and none of the Fe2–Fe2 pairs at 3.42 Å (no moment on Ti and 1.4 μB on Fe)", "energy_meV_per_magnetic_atom": 59}]}, "structure": {"cell": {"a": 3.078, "c": 9.272}, "sites": [["Zr", "1a", 0, 0, 0], ["Ti", "2g", 0, 0, 0.3387], ["Fe", "1d", 0.5, 0.5, 0.5], ["Fe", "2h", 0.5, 0.5, 0.1845]], "relaxed_in": "r²SCAN", "starting_structure": "a calculated one from the Alexandria database"}, "ground_state": {"method": "r²SCAN", "program": "dft", "energy_above_hull_meV_per_atom": 83}, "notes_on_the_results": {"notes": ["By their coarse meshes of k-points, the list's energies can be several meV off.", "The polarisation is averaged over about 0.1 eV, and is negative since it favours the minority spin.", "This is the lowest state found from 35 collinear starts. The list's distances and energies, per Fe, are from rougher runs with fewer k-points, on the structure relaxed from parallel spins. Some spins of a parallel start turned over by themselves, so there is no relaxed parallel state to compare with. The list leaves out further states, from +59 up."]}}